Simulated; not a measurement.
{"formula": "LaScAu2Ga2", "space_group": "P-3m1", "property": "Bader charges", "method": {"name": "r²SCAN, with Bader's analysis of the density", "program": "our DFT code", "known_error": "In our tests on over 100 crystals, our DFT code's and VASP's mean charges of an element differed by 0.01 e in the median, and by about 0.3 e at most, in perchlorates, where our DFT code's match a calculation with all the electrons."}, "notes": ["A Bader charge is not an oxidation state: in a salt it's usually smaller, and in an alloy it also counts how the atoms share the space.", "Our own script averages the atoms' charges, and gives any maximum of the density on a bond between two like atoms of a non-metal or metalloid to those atoms.", "Electrons between the atoms, as in an electride, count as an atom's unless the density has a maximum there.", "The values leave out spin–orbit coupling."], "values": {"mean_charges_e": {"La": 1.64, "Sc": 1.62, "Au": -1.52, "Ga": -0.11}, "mean_basin_volumes_Å3": {"La": 23.2, "Sc": 11.0, "Au": 27.6, "Ga": 18.4}}, "structure": {"cell": {"a": 4.472, "c": 7.288}, "sites": [["La", "1a", 0, 0, 0], ["Sc", "1b", 0, 0, 0.5], ["Au", "2d", "1/3", "2/3", 0.2994], ["Ga", "2d", "1/3", "2/3", 0.7025]], "relaxed_in": "r²SCAN", "starting_structure": "a calculated one from the Alexandria database"}, "ground_state": {"method": "r²SCAN", "program": "our DFT code", "energy_above_hull_meV_per_atom": 0, "magnetic_order": "none"}, "run_times": {"this_property": ["Our DFT code, r²SCAN single point with Bader charges (6 atoms, 847 k-points): 21 s on 4 vCPUs (AMD EPYC)."]}}